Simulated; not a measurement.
{"formula": "ScCo6Ga5", "space_group": "Cmmm", "property": "Bader charges", "method": {"name": "r²SCAN, with Bader's analysis of the density", "program": "our DFT code", "known_error": "In our tests on over 100 crystals, our DFT code's and VASP's mean charges of an element differed by 0.01 e in the median, and by about 0.3 e at most, in perchlorates, where our DFT code's match a calculation with all the electrons."}, "notes": ["Sites are numbered by element in the order of the structure's list, and are given only where an element's atoms differ by 0.05 e or more.", "A Bader charge is not an oxidation state: in a salt it's usually smaller, and in an alloy it also counts how the atoms share the space.", "Our own script averages the atoms' charges, and gives any maximum of the density on a bond between two like atoms of a non-metal or metalloid to those atoms.", "Electrons between the atoms, as in an electride, count as an atom's unless the density has a maximum there.", "The remaining notes are on the crystal's structure and ground state.", "r²SCAN puts the magnetic metals Cr, Fe and Co too low in energy beside many of their compounds, so one that has been made can seem unstable, most of all where that element is among its competing phases.", "r²SCAN can give a metal moments that are too large, or that the real one lacks, and can choose the wrong order."], "values": {"mean_charges_e": {"Sc": 1.44, "Co": -0.41, "Ga": 0.2}, "charges_of_unlike_sites_e": {"Co1": -0.48, "Co2": -0.37, "Ga1": 0.14, "Ga2": 0.14, "Ga3": 0.3}, "mean_basin_volumes_Å3": {"Sc": 9.2, "Co": 12.7, "Ga": 12.2}}, "structure": {"cell": {"a": 4.134, "b": 12.415, "c": 5.695}, "sites": [["Sc", "2a", 0, 0, 0], ["Co", "4l", 0, 0.5, 0.2654], ["Co", "8n", 0, 0.1717, 0.2566], ["Ga", "2d", 0, 0, 0.5], ["Ga", "4i", 0, 0.3363, 0], ["Ga", "4j", 0, 0.3348, 0.5]], "relaxed_in": "r²SCAN", "starting_structure": "a calculated one from the Alexandria database"}, "ground_state": {"method": "r²SCAN", "program": "our DFT code", "energy_above_hull_meV_per_atom": 39, "magnetic_order": "antiferromagnetic"}, "run_times": {"this_property": ["Our DFT code, r²SCAN single point with Bader charges (12 atoms, 576 k-points, spin-polarised): 1.8 min on 16 vCPUs (AMD EPYC)."]}}